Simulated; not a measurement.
{"step": "Al(CH2CHCH2)Cl* → AlCl* + CH2CHCH2*", "face": "CoAl(110)", "about": "Part of a network of reactions for the thermal atomic layer deposition of CoAl on itself. The slab was cut from the crystal at rev-vdW-DF2's lattice (a = 2.839 Å), and is 6.2 Å thick, with its lowest 50% of atoms held and Al and Co outermost. It's the face that NiAl and RhAl have lowest in rev-vdW-DF2, and its surface energy is 5% above that of CoAl's own lowest, (210), at the middle of the film's range of chemical potentials. In rev-vdW-DF2's tests of this slab with Cl, CO and an adatom, a finer k-mesh than the energies' moved an energy of adsorption by up to 0.02 eV (0.8%), a wider cell (where the site was the same) by 0.006 eV (0.3%), and more held layers by 0.04 eV (1.9%), where the percentages are of those energies' mean size. The clean slab has no moment in rev-vdW-DF2, but r²SCAN+rVV10 has a magnetic state that is 41 meV an atom lower, which isn't used.", "method": "Plane-wave PAW DFT in our DFT code. rev-vdW-DF2 made the structures and vibrations, from starts that learned potentials proposed, and r²SCAN+rVV10, optB88-vdW and RPBE are single points on those structures. optB88-vdW is close kin to rev-vdW-DF2, so their agreement shows little, and RPBE has no dispersion, so it binds large fragments too weakly. A star marks what is adsorbed. Each fragment is alone in its cell on a clean face, where a film that grows is crowded and rough. Energies are electronic, with no zero-point energy unless they say so. The slab is Al32Co32, with its lowest 32 atoms held, in a cell of 0.91 nm² by 22.5 Å, with a dipole correction. Its k-mesh is 2×2 shifted for structures and 3×3 shifted for energies, which are extrapolated from a Gaussian smearing of 0.2 eV. Each energy had a search for lower electronic states. rev-vdW-DF2's also tested for a magnet, and the other methods have spin only where it found one. Wavenumbers are with the slab held still, so by the reduced mass the stretch of a bond to one of its atoms is too low, by up to about half where that atom is much the lighter. Reactants and products are each at their lowest found, and apart, from runs that aren't among those timed here. Atoms count as bonded within 1.22 times the sum of their covalent radii plus 0.1 Å, and hollows of different stacking aren't told apart.", "search": "The learned potential PET-MAD began 32 scans, and refined the lowest, which it also tried at 24 other places. Another learned potential climbed from 32 copies of the lowest tops. DFT tried 3 of the lowest paths, and a lower one may exist. Moves between sites and conformers are taken to be faster than the step. One calculator jumped between all these structures, which is the likely cause of any warning on its trajectory's energy.", "known_errors": ["Against 15 barriers of small molecules on Ru, Rh, Ir and NiAl, derived from measurements (three are those of functionals that match molecular beams, one of them RPBE), the mean absolute error was 0.41 eV (46% of the mean size) in rev-vdW-DF2, 0.50 (55%) in r²SCAN+rVV10, 0.35 (39%) in optB88-vdW and 0.16 (18%) in RPBE. On average rev-vdW-DF2 put the 7 from the gas 0.56 eV (77%) too low, the 5 splittings on the surface 0.29 eV (31%) too low and the 3 recombinations 0.28 eV (22%) too high. In rev-vdW-DF2, 29 differences between them of over 0.2 eV (0.87 on average) were 58% off, and 86% had the right sign. So rev-vdW-DF2 missed our pass mark (0.2 eV and 25%, with differences under 50% off and 85% right in sign). RPBE met it. Trends between faces are barely tested. No measured case had a halogen, a precursor or a large ligand, or was on Mo or a silicide.", "In all 26 whole reactions that were checked against tabulated enthalpies (of metal halides, carbonyls and RuO₄), all four methods put the way from the gaseous precursor to the film too far uphill, by a mean 1.6 to 1.9 eV a molecule (47% to 57% of the mean size). Their spread doesn't show this error, and how it's shared among the steps is unknown.", "A random 162 steps were searched again on PET-MAD alone, about three times as hard and from another seed. In rev-vdW-DF2 its top was over 0.1 eV lower (about 14% of a typical barrier) in 24, and that much higher in 11. Only 10 of the lower ones were converged saddles that lead to the products, and those were at most 0.5 eV lower.", "As a test of the program alone, VASP made r²SCAN+rVV10 single points on the same structures for 1099 steps of smaller fragments without spin. Its barriers differed from our DFT code's by a mean 0.004 eV (0.6% of their mean size), and by at most 0.03."], "outcome": "The top is a saddle that was converged on DFT's forces, with a negative curvature along its mode. DFT relaxations from its two sides gave the structures before and after it. Those could stop at 0.05 eV/Å, so either may be a shelf and no true minimum.", "top_above_the_reactants_eV": {"rev-vdW-DF2": 0.11, "r²SCAN+rVV10": 0.13, "optB88-vdW": 0.15, "RPBE": 0.19, "range": "0.08 eV, 55% of their mean size (0.04 eV without RPBE)"}, "reaction_energy_eV": {"rev-vdW-DF2": -0.25, "r²SCAN+rVV10": -0.21, "optB88-vdW": -0.26, "RPBE": -0.3, "range": "0.09 eV, 35% of their mean size (0.05 eV without RPBE)", "signs": "agree"}, "rates": {"about": "By transition-state theory, at kT/h over the highest in free energy of the top and the two sides, with no tunnelling, diffusion or count of equivalent paths. Where two fragments meet, a constant is per site, and is to be multiplied by both coverages. The adsorbate's atoms vibrate harmonically on a rigid slab, with imaginary modes and those under 50 cm⁻¹ raised to that, which understates the entropy of what is loosely bound.", "°C": [200, 300, 400], "forward": {"rev-vdW-DF2_zero_point_change_to_the_top_eV": -0.04, "rev-vdW-DF2_prefactor_over_the_top_at_300_°C_per_s": "3.2e+12", "log10_rate_constant_per_s": {"rev-vdW-DF2": [11.7, 11.9, 12.0], "r²SCAN+rVV10": [11.5, 11.7, 11.9], "optB88-vdW": [11.3, 11.6, 11.7], "RPBE": [10.9, 11.2, 11.4], "range": [0.8, 0.7, 0.6], "range_without_RPBE": [0.4, 0.3, 0.3]}}, "backward": {"rev-vdW-DF2_zero_point_change_to_the_top_eV": -0.03, "rev-vdW-DF2_prefactor_over_the_top_at_300_°C_per_s": "1.2e+12", "log10_rate_constant_per_s": {"rev-vdW-DF2": [8.5, 9.1, 9.6], "r²SCAN+rVV10": [8.7, 9.3, 9.7], "optB88-vdW": [8.0, 8.7, 9.2], "RPBE": [7.1, 8.0, 8.6], "range": [1.6, 1.3, 1.1], "range_without_RPBE": [0.7, 0.6, 0.5]}}}, "in_rev-vdW-DF2": {"apart": {"Al(CH2CHCH2)Cl*": "Al to 2 Al and 2 Co; C to 1 Co (×3)", "AlCl*": "Al to 2 Al and 2 Co", "CH2CHCH2*": "C to 1 Co (×3)"}, "along_the_path": {"before": {"eV_against_the_top_on_the_structures_mesh": -0.12, "parting_Al1–C7_Å": 2.43, "bonded": "Al to 2 Al and 2 Co; C to 1 Co (×3)"}, "top": {"eV_against_the_top_on_the_structures_mesh": 0.0, "parting_Al1–C7_Å": 3.23, "bonded": "Al to 2 Al and 2 Co; C to 1 Al and 1 Co (×2); C to 1 Co"}, "after": {"eV_against_the_top_on_the_structures_mesh": -0.43, "parting_Al1–C7_Å": 4.29, "bonded": "Al to 2 Al and 2 Co; C to 1 Co (×3)"}}, "at_the_top": {"bonds_to_the_slab_Å": {"Al1–Co(s)": [2.22, 2.52], "Al1–Al(s)": [2.78, 2.8], "C2–Co(s)": [2.11], "C2–Al(s)": [2.35], "C5–Co(s)": [1.97], "C7–Co(s)": [2.29], "C7–Al(s)": [2.53]}, "own_bonds_Å": {"C2–C5": 1.45, "C5–C7": 1.47, "Al1–Cl10": 2.12}, "bader_charge_e": -0.07, "bader_charges_e": {"Al1": 1.47, "C2": -0.41, "C5": -0.13, "C7": -0.3, "Cl10": -0.81}, "work_function_eV": {"clean": 5.0, "with_it": 4.76}, "d_band_centre_of_the_bonded_atoms_when_clean_eV": -0.72, "largest_move_of_a_slab_atom_Å": 0.28, "wavenumbers_cm-1": "58i 41 74 100 139 175 193 208 264 317 425 538 555 576 725 854 905 961 1008 1029 1131 1175 1326 1374 1381 2835 2869 2890 2994 3008", "structure_Å": "Al1 0.00 0.00 1.77; C2 3.76 4.35 1.67; H3 3.88 5.41 1.99; H4 4.59 3.74 2.08; C5 2.43 3.79 1.88; H6 1.66 4.42 2.34; C7 2.22 2.34 1.88; H8 1.40 2.04 2.53; H9 3.12 1.77 2.19; Cl10 0.09 0.09 3.88; Al(s) -1.46 1.49 -0.07; Al(s) 1.91 -0.90 -0.07; Co(s) 1.09 1.51 0.07; Co(s) -0.60 -0.87 -0.18; Al(s) 5.19 3.71 -0.07; Co(s) 2.70 3.83 -0.07; Al(s) 3.54 1.39 -0.06"}}, "run_times": ["a search for a fragment's poses with the learned potential PET-MAD (74 atoms): 831 s on 16 vCPUs (AMD EPYC).", "a search for a step's saddles with the learned potential PET-MAD (74 atoms): 590 s on 16 vCPUs (AMD EPYC).", "rev-vdW-DF2 search for a saddle and its ends in our DFT code, with the learned potential PET-MAD choosing the steps (74 atoms): 557 s on 16 vCPUs (AMD EPYC).", "rev-vdW-DF2 relaxation of a slab in our DFT code (64 atoms): 17 s on 16 vCPUs (AMD EPYC).", "rev-vdW-DF2 single point on a slab in our DFT code, with a search for lower electronic states, 3 runs (64 to 74 atoms): 11 to 473 s each on 16 vCPUs (AMD EPYC).", "r²SCAN+rVV10 single point on a slab in our DFT code, with a search for lower electronic states, 2 runs (64 to 74 atoms): 62 to 90 s each on 16 vCPUs (AMD EPYC).", "optB88-vdW single point on a slab in our DFT code, with a search for lower electronic states, 2 runs (64 to 74 atoms): 23 to 84 s each on 16 vCPUs (AMD EPYC, Intel Xeon).", "RPBE single point on a slab in our DFT code, with a search for lower electronic states, 2 runs (64 to 74 atoms): 15 to 27 s each on 16 vCPUs (AMD EPYC).", "searches for saddles and their ends with a learned potential, and not DFT (74 atoms): 27 s on one shared H100.", "rev-vdW-DF2 force constants of an adsorbate by finite differences in our DFT code, 2 runs (74 atoms): 333 to 445 s each on 16 vCPUs (AMD EPYC)."]}